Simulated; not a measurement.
{"formula": "IrOF2", "space_group": "Pca2_1", "property": "relaxed structure and formation energy", "method": {"name": "r²SCAN+rVV10", "program": "Our DFT code, and our DFT code for spin–orbit coupling, in r²SCAN's locally collinear form", "known_error": "On layered crystals in our tests, it missed measured formation enthalpies by 0.08 eV per atom and volumes by 1.9% on average; but in 131 F-rich crystals, r²SCAN+rVV10, mostly without a U, made every volume smaller than the measured one, by 6% on average. Its competing phases and elements may have used any of our builds. Put on one zero, their energies agreed within 0.13 meV per atom in nine of ten, but about one magnetic run in fifty ended in another state."}, "notes": ["The hull is built from a list of measured and predicted phases of these elements, in the same method. Most of those were relaxed by a learned potential and then loosely by DFT, which in a few left the potential's cell as it was.", "In our tests the cohesive energies of 22 transition metals missed by 0.4 eV per atom on average, and a compound carries its elements' errors in proportion.", "The states at the Fermi level are averaged over about 0.1 eV.", "A label such as F1 counts that element's sites, in the structure's order.", "The formation energy is relative to fcc Ir, O₂ molecules and F₂ molecules.", "Our list of phases has no other structure of this formula, so none was compared.", "Without a U, r²SCAN+rVV10 can turn an insulating oxide or halide with moments into a metal.", "The magnetic orders were compared without spin–orbit coupling, which is strong on Ir, and can change which is lowest.", "r²SCAN+rVV10 can give a metal moments that are too large, or that the real one lacks, and can choose the wrong order."], "caution": "Some of these results are doubtful; see the notes after them.", "values": {"formation_energy_eV_per_atom": -1.328, "energy_above_hull_meV_per_atom": 43, "cohesive_energy_eV_per_atom": 4.38, "band_gap_eV": 0.0, "states_at_fermi_level_per_eV_per_atom": 0.37, "unenhanced_sommerfeld_coefficient_mJ_per_K2_per_mol_of_atoms": 0.86, "density_g_per_cm3": 9.09, "volume_Å3_per_atom": 11.25, "magnetic_order": "ferromagnetic", "kind_of_order_is_decided_in_this_method": false, "net_moment_μB_per_formula_unit": 0.85, "formation_energy_with_spin_orbit_eV_per_atom": -1.358, "band_gap_with_spin_orbit_eV": 0.0, "states_at_fermi_level_with_spin_orbit_per_eV_per_atom": 0.21, "dimensions_of_bonding": 2, "is_polar": true, "nearest_neighbours_Å": {"Ir–F": 1.87, "Ir–O": 1.94}, "neighbours": {"Ir": "3 F (1 at 1.87, 1 at 2.01 and 1 at 2.03 Å) and 3 O (1 at 1.94, 1 at 1.98 and 1 at 2.01 Å) [IrF₃O₃ octahedron, angles 80 to 100°]", "O": "3 Ir (1 at 1.94, 1 at 1.98 and 1 at 2.01 Å)", "F1": "1 Ir at 1.87 Å", "F2": "2 Ir at 2.01 and 2.03 Å (123° apart)"}, "shortest_distances_of_other_pairs_Å": {"Ir–Ir": 3.41}, "lowest_mixture_of_other_formulas": [{"formula": "Ir2O2F3", "space_group": "C2/c", "share_of_atoms": 0.583, "formation_energy_eV_per_atom": -1.316, "structure_is_by_analogy": true}, {"formula": "IrF6", "space_group": "Pnma", "share_of_atoms": 0.292, "formation_energy_eV_per_atom": -1.646, "structure_is_from": "the Materials Project"}, {"formula": "IrO2", "space_group": "P4_2/mnm", "share_of_atoms": 0.125, "formation_energy_eV_per_atom": -0.987, "structure_is_from": "the Materials Project"}], "energy_above_that_mixture_meV_per_atom": 43}, "structure": {"cell": {"a": 4.922, "b": 7.425, "c": 4.924}, "sites": [["Ir", "4a", 0.0098, 0.1593, 0], ["O", "4a", 0.1529, 0.0684, 0.3488], ["F", "4a", 0.1429, 0.3832, 0.1148], ["F", "4a", 0.1581, 0.7425, 0.1581]], "relaxed_in": "r²SCAN+rVV10", "before_relaxation": {"source": "a calculated one from the Open Quantum Materials Database", "space_group": "Pca2_1", "cell": {"a": 4.92, "b": 7.169, "c": 4.96}, "sites": [["Ir", "4a", 0.0099, 0.1642, 0], ["O", "4a", 0.1493, 0.0717, 0.3499], ["F", "4a", 0.1454, 0.3989, 0.1113], ["F", "4a", 0.1558, 0.7354, 0.1574]]}}, "notes_on_the_results": {"notes": ["DFT reaches this structure both by itself and after a learned potential has taken the relaxation's first steps. No distortion of lower symmetry was looked for, except any that an order of spins or orbitals brings, so the crystal may be unstable against one.", "The values with spin–orbit coupling rest on a further run, with no atom moved and the spins started along c. All the others leave it out. In our tests on six compounds, our DFT code and VASP differed by 0.01 eV per atom on average in the coupling's effect on the formation energy. The states vary steeply with energy near the Fermi level, so their average can be far from the density at that level itself.", "In a separate calculation of its elastic constants at 0 K, a strain lowered the structure's energy, so it came out mechanically unstable. These values are for it undistorted.", "Through its 3 O and 3 F, Ir shares corners with 8 Ir (Ir–O/F–Ir 118 to 123°).", "The strongest bonds, judged by their lengths, form layers, and the shortest contact between those is F–F at 2.68 Å.", "The magnetic order is undecided, since the lowest states are too close to rank with confidence.", "With spin–orbit coupling any gap is at most 0.05 eV.", "The run with the coupling was started afresh, and also from larger moments. The starts ended within 0.1 meV per atom of each other, and the first is given.", "With spin–orbit coupling, Ir's spin density can point many ways within each atom, and r²SCAN has no unique form for that. The run with it takes the locally collinear form, which follows the spin's direction at each point. The gap and Ir's spin can depend strongly on that choice, and on the code. The projected form, which is our DFT code's default and takes only the spin along one axis, tends to give narrower gaps, and the multicollinear form wider ones. None is known to be the most accurate. We haven't tested this form's energies or densities of states against another code."]}, "run_times": {"relaxation_and_ground_state": ["The learned potential PET-MAD, first guess at the structure, which DFT may not use (16 atoms): 16 s on 4 vCPUs (AMD EPYC).", "Our DFT code, r²SCAN+rVV10 single point, 3 runs (16 atoms): from 16 s (150 k-points, light settings) to 21 s (75 k-points, spin-polarised) on 4 vCPUs (AMD EPYC), summing to 56 s.", "Our DFT code, r²SCAN+rVV10 single point, 17 runs (spin-polarised, light settings): from 10 s (16 atoms, 150 k-points) to 53 s (16 atoms, 200 k-points) on 16 vCPUs (AMD EPYC), summing to 7.0 min.", "Our DFT code, r²SCAN+rVV10 relaxation, 8 runs (spin-polarised): from 19 s (16 atoms, 90 k-points, 7 steps) to 1.9 min (32 atoms, 240 k-points, 4 steps) on 16 vCPUs (AMD EPYC), summing to 8.6 min.", "Our DFT code, r²SCAN+rVV10 single point (16 atoms, 150 k-points, spin-polarised, light settings): 43 s on 16 vCPUs (AMD EPYC).", "Our DFT code, r²SCAN+rVV10 single point with band energies, 2 runs (16 atoms, 480 k-points, spin-polarised): 38 s (bands at 30 k-points) and 71 s (bands at 236 k-points) on 16 vCPUs (AMD EPYC).", "Our DFT code, r²SCAN+rVV10 single point (16 atoms, 96 k-points, with the density of states on a finer mesh, spin-polarised): 6.5 min on 4 vCPUs (Intel Xeon).", "Our DFT code, r²SCAN+rVV10+SOC single point, 2 runs (16 atoms, 96 k-points, with the density of states on a finer mesh): 12 to 50 min each on 4 vCPUs (Intel Xeon).", "Our DFT code, r²SCAN+rVV10+SOC single point with band energies (16 atoms, 96 k-points, bands at 22 k-points, with a search for the band edges over many further k-points): 6.6 min on 4 vCPUs (Intel Xeon).", "Together these used 9.9 vCPU-hours."]}}